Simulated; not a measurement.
{"material": "amorphous Zn₄₂Ge₃₀Si₂₀In₈ oxide", "nominal_atomic_percent": {"Ge": 11.81, "In": 3.15, "O": 60.63, "Si": 7.87, "Zn": 16.54}, "how_its_cells_were_made": "The learned potential PET-MAD-S 1.6 cooled 6 melts of about 102 atoms (starting temperature 3200 to 3900 K) at 71 to 87 K/ps, with its pressure corrected to DFT's, to 45% of their starting temperature, and then to 300 K in a few ps. VASP, in r²SCAN+rVV10 without spin, then relaxed each glass's atoms and volume at 0 K. Springs kept the hot anions from pairing. So fast a quench leaves more disorder than a real glass has, and the composition may really crystallise or unmix.", "cell": "Number 2 of 6. One cell's values scatter about the glass's.", "atoms_in_the_cell": {"Ge": 12, "In": 2, "O": 60, "Si": 8, "Zn": 17}, "structure": {"method": "A learned potential's quench, last relaxed in r²SCAN+rVV10 by our DFT code.", "cubic_cell_side_angstrom": 10.702, "positions_angstrom": {"Ge": [[5.24, 7.85, 9.22], [3.24, 4.18, 0.43], [8.35, 9.7, 4.3], [1.79, 10.25, 1.46], [5.64, 6.39, 5.62], [1.72, 1.87, 7.88], [10.09, 3.36, 6.38], [4.45, 3.77, 4.34], [5.75, 2.7, 1.62], [0.74, 2.4, 1.7], [10.38, 8.21, 0.65], [7.37, 2.66, 9.42]], "In": [[9.8, 6.58, 3.8], [6.7, 4.15, 6.99]], "O": [[1.7, 9.85, 3.17], [5.57, 8.04, 5.03], [7.24, 9.76, 2.98], [4.96, 8.47, 7.62], [6.95, 1.77, 2.83], [7.58, 4.32, 8.88], [4.6, 3.12, 0.3], [8.71, 5.06, 0.75], [9.53, 7.91, 2.13], [6.85, 7.2, 9.26], [4.89, 0.39, 6.92], [2.03, 1.26, 1.42], [0.62, 7.87, 4.38], [0.04, 4.46, 5.2], [3.81, 7.73, 3.02], [8.26, 10.01, 0.39], [2.74, 3.98, 4.74], [7.78, 9.25, 7.59], [0.64, 9.9, 5.87], [7.72, 0.21, 5.48], [3.37, 2.43, 7.66], [1.05, 5.54, 3.25], [1.48, 3.81, 0.93], [0.54, 5.99, 9.36], [5.96, 2.41, 8.27], [5.5, 9.22, 10.36], [3.18, 9.7, 0.56], [5.04, 5.48, 4.2], [8.42, 2.92, 6.12], [6.88, 6.79, 1.77], [8.57, 1.52, 8.85], [10.12, 6.85, 6.93], [4.89, 5.44, 6.91], [1.56, 8.41, 7.93], [10.24, 4.32, 7.84], [5.69, 3.09, 5.42], [4.43, 2.77, 2.93], [3.54, 5.51, 1.49], [1.76, 5.73, 7.04], [0.32, 9.93, 0.5], [8.57, 8.1, 4.9], [6.35, 4.36, 1.98], [0.59, 2.09, 6.52], [8.4, 5.21, 3.41], [9.93, 10.28, 3.76], [7.27, 6.02, 6.14], [4.29, 0.69, 9.47], [9.95, 1.83, 1.03], [2.07, 0.13, 7.78], [7.1, 2.29, 0.37], [5.18, 0.69, 1.25], [4.44, 10.19, 4.21], [0.72, 2.81, 3.39], [3.83, 6.88, 9.52], [2.74, 4.36, 9.48], [9.39, 7.74, 10.0], [10.24, 10.32, 8.27], [3.05, 8.45, 5.52], [1.32, 7.58, 0.8], [0.85, 2.16, 9.34]], "Si": [[0.28, 5.81, 7.77], [0.82, 9.78, 7.49], [4.54, 10.49, 0.08], [4.13, 8.63, 4.32], [7.69, 5.31, 1.96], [1.24, 4.18, 4.1], [0.56, 9.49, 4.28], [4.63, 1.46, 8.08]], "Zn": [[3.5, 9.6, 7.04], [6.19, 9.69, 6.57], [8.18, 0.92, 1.44], [7.65, 8.53, 1.53], [1.58, 7.33, 6.01], [1.96, 7.39, 9.67], [5.64, 0.21, 3.06], [7.98, 9.04, 9.48], [5.09, 6.32, 2.29], [3.41, 5.44, 8.09], [7.28, 2.09, 4.69], [10.13, 0.78, 9.99], [0.74, 4.09, 9.79], [8.2, 6.01, 9.94], [2.23, 6.74, 2.31], [8.64, 0.32, 7.31], [8.38, 7.57, 6.8]]}}, "density": {"method": "The volume that VASP's r²SCAN+rVV10 gave after the learned potential's quench.", "known_error": "It was 4% from the measured density (root mean square) in 45 oxide glasses and dense films.", "g_per_cm3": 4.6}, "thermal_conductivity": {"method": "Calculated by the harmonic theory of Allen and Feldman, in r²SCAN+rVV10 without spin, by our plane-wave PAW DFT code. That relaxed the cell's atoms again at its volume, to 0.003 eV/Å, and found its force constants by perturbation theory, at 500 eV and Γ. They were interpolated to 4×4×4 wavevectors, with the long-ranged forces of the Born charges. A mode's diffusivity sums its couplings to the others by the heat flux, and we gave that sum's delta function a Gaussian's standard deviation of 1.1 meV, which is four spacings of the lower half of the modes. The modes have Bose–Einstein statistics, and the structure is frozen at every temperature. Anharmonicity, the long free paths of sound waves, any electrons' heat and a film's interfaces are left out.", "known_error": "It usually reads low, and it failed its check on films. For about 55 bulk oxide glasses at room temperature, it gave a median 0.8 of the measured value, and 0.65 to 1.1 for eight in ten. About a quarter of those were measured as diffusivities, which we multiplied by our own heat capacities. For 19 oxide and nitride films the median was 0.8 too, but that range was 0.5 to 1.6, and it predicted the changes between one laboratory's films no better than assuming none. In–Zn and In–Ga–Zn oxides read 0.45 to 0.75, and no oxide of Hf or Zr could be checked. Other temperatures are nearly unchecked, and the cold values can be much lower still, as Si₃N₄'s was at 100 K.", "at_300_k_w_per_m_k": 0.703, "along_x_y_and_z_at_300_k_w_per_m_k": [0.687, 0.719, 0.704], "by_temperature_w_per_m_k": {"100 K": 0.437, "150 K": 0.553, "200 K": 0.624, "250 K": 0.671, "300 K": 0.703, "400 K": 0.745, "500 K": 0.769, "600 K": 0.784}}, "dielectric_response": {"method": "Perturbation theory in r²SCAN+rVV10 by our DFT code, on a shifted 2×2×2 mesh, with the ions' part from the harmonic modes at Γ. One soft mode can dominate that part in a cell.", "known_error": "These weren't themselves checked against measurements. In 356 oxide cells both constants were a median 2% above those of a method in VASP, whose static constant erred by about 25% against measured oxides. That one was 1.6 to 1.8 times too high for five of nine films with much La or Zr, and only 0.4 to 0.6 of the four highest measured constants, those of Nb₂O₅, SrTa₂O₆, LaLuO₃ and a bismuth borate.", "electronic_dielectric_constant": 3.27, "static_dielectric_constant": 9.53, "mean_born_charges_e": {"Ge": 3.37, "In": 3.25, "O": -1.83, "Si": 3.29, "Zn": 2.16}}, "run_times": ["r²SCAN+rVV10 relaxation, perturbation theory with a field and Allen–Feldman sums in our DFT code (99 atoms): 546 s on 16 vCPUs (AMD EPYC)."]}